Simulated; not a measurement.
{"formula": "Sr2Pt4CuAl3", "space_group": "P-4m2", "property": "optical response and colour of a metal", "method": {"name": "r²SCAN", "program": "dft", "known_error": "In our tests on 21 metals, its reflectance near 633 nm missed the measured one by 4 percentage points in the median, but by 19 to 28 in copper, TiN and AuAl₂, and in an earlier test by 38 in VN."}, "notes": ["The spectrum is that of independent particles, without local fields or spin–orbit coupling. The free electrons' damping isn't calculated, but taken as 0.1 eV. The transitions between bands are smeared by 0.1 eV, and their lifetimes, which would smooth peaks and dips, are left out.", "A reflectance is a flat surface's at normal incidence, and the colour is that of its mirror reflection in daylight. They and ε are means over polarisations. The film is free-standing and has that mean ε, and the sunlight is AM1.5G. The sphere is far smaller than the wavelength, and a value for a range is a mean over photon energy.", "The lowest plasmon is taken as the first energy at which ε₁ rises through zero with an ε₂ under 2, or under 5 if that zero is sharp. The strongest peak of energy loss can lie far higher. Over 8 eV ε₁ often grazes zero, so the plasmon can be many eV wide, and another zero could have counted. Its energy hasn't been tested against measurement."], "structure": {"cell": {"a": 4.362, "c": 10.178}, "sites": [["Sr", "2g", 0, 0.5, 0.2529], ["Pt", "1a", 0, 0, 0], ["Pt", "1b", 0.5, 0.5, 0], ["Pt", "2g", 0, 0.5, 0.6326], ["Cu", "1c", 0.5, 0.5, 0.5], ["Al", "1d", 0, 0, 0.5], ["Al", "2g", 0, 0.5, 0.8783]], "relaxed_in": "r²SCAN", "starting_structure": "a calculated one from the Alexandria database"}, "values": {"unscreened_plasma_energy_of_free_electrons_eV": 4.66, "least_unscreened_plasma_energy_over_polarisations_eV": 3.22, "polarisation_of_plasmon_and_onset": "across c", "lowest_plasmon_eV": 11.92, "interband_onset_eV": null, "reflectance_percent": {"450 nm": 52, "550 nm": 58, "633 nm": 61, "650 nm": 61}, "permittivity_at_633_nm": {"ε1": -6.9, "ε2": 14}, "interband_ε2": {"0.5 eV": 72, "0.75 eV": 53, "1 eV": 38, "1.25 eV": 25, "1.5 eV": 19, "2 eV": 14, "3 eV": 7.8, "5 eV": 4.3}, "plasmonic_quality_−ε1/ε2_at_633_nm": 0.49, "colour_CIELAB": {"L*": 81, "a*": -1, "b*": 6, "C*": 6}, "sunlight_absorbed_by_an_opaque_piece_percent": 34, "daylight_through_a_10_nm_film_percent": 33, "width_of_hyperbolic_range_eV": 0.0, "absorption_of_a_small_sphere_in_water_um2_per_um3": {"400 to 700 nm": 26, "700 to 1350 nm": 5.2}, "mean_interband_ε2_from_800_to_2500_nm": 39}, "ground_state": {"method": "r²SCAN", "program": "dft", "energy_above_hull_meV_per_atom": 34, "magnetic_order": "none"}, "notes_on_the_results": {"notes": ["The free electrons' plasma energy is 4.66 eV (5.2 across c and 3.2 along c). The plasmon is given for light polarised across c, where the crystal conducts best. That polarisation's ε₁ first rises through zero at 5.91 eV, but with an ε₂ of 3.4 that is too damped to count as a plasmon. With such a loss a zero counts only if its width is under a fifth of its energy, and this one's width is more than that energy. The lowest zero that is sharp, or has little loss, is the plasmon at 11.92 eV.", "For light polarised across c, the ε₂ of the transitions between bands is already over 1 at 0.3 eV, the lowest energy that is looked at, so no onset is given. A clear window, in which it stays under 1 just above the plasmon, is looked for only where the plasmon lies under 5 eV.", "At 633 nm, depending on the polarisation, it reflects 58% across c and 66% along c, a contrast of 9 points by the unrounded values.", "The absorption of a small sphere of it in water has no strong, clear peak between 0.5 and 5 eV, but rises to 88 μm² per μm³ by 5 eV. The sphere's plasmon needs ε₁ near −3.5 and a small ε₂.", "From 6.25 eV to 6.99 eV, ε₁ is negative for one polarisation and positive for another, and that is the widest of several such stretches. But to count as hyperbolic it has to be larger in size than ε₂ in both, and no such range is 0.05 eV wide. Within that stretch it comes nearest at 6.84 eV, where ε is 0.39 + 3.3i across c and −0.37 + 3.1i along c."]}, "run_times": {"this_property": ["r²SCAN single point with independent-particle optics (10 atoms, 294 k-points, 147-point k-mesh for the optics, 151 bands, k·p interpolation between the k-points): 86 s on 4 vCPUs (AMD EPYC)."]}}